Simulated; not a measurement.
{"formula": "CsBiSnI6", "space_group": "P312", "property": "band gap", "method": {"name": "HSE06, without phonons or spin–orbit coupling, but for the values that name the coupling", "program": "dft", "known_error": "In our tests on 56 compounds of Tl, Pb or Bi, HSE06 without spin–orbit coupling missed the measured gap by 0.5 eV on average, and was usually too wide."}, "notes": ["HSE06's band edges were sought on its k-mesh, at points where the ground state's bands lie at or near their edges, and where its own levels pointed to a narrower gap. So a place that symmetry doesn't fix is usually taken from those bands, and is only rough.", "The change that spin–orbit coupling makes to the gap is from HSE06 made self-consistent with it.", "In our tests on 16 gaps under 4 eV, HSE06 with the coupling was 0.2 eV narrower than measured on average, and it can be 1 eV narrower in an ionic crystal.", "Coordinates of k are in the reciprocal axes of the conventional cell."], "values": {"band_gap_eV": 2.76, "gap_type": "indirect, but nearly direct", "valence_top_at": "near k = (0.67, −0.33, 0.33)", "conduction_bottom_at": "A", "least_direct_gap_eV": 2.77, "least_direct_gap_at": "near k = (0.67, −0.33, 0.24)", "band_gap_with_spin_orbit_eV": 1.77, "gap_type_with_spin_orbit": "indirect", "least_direct_gap_with_spin_orbit_eV": 1.8}, "structure": {"cell": {"a": 8.085, "c": 7.937}, "sites": [["Cs", "1a", 0, 0, 0], ["Bi", "1d", "1/3", "2/3", 0.5], ["Sn", "1f", "2/3", "1/3", 0.5], ["I", "6l", 0.0077, 0.3875, 0.265]], "relaxed_in": "r²SCAN+rVV10", "starting_structure": "a calculated one from the Alexandria database"}, "ground_state": {"method": "r²SCAN+rVV10", "program": "dft", "energy_above_hull_meV_per_atom": 58, "band_gap_eV": 2.35, "band_gap_with_spin_orbit_eV": 1.42, "magnetic_order": "none"}, "run_times": {"this_property": ["HSE06 single point with band energies, 2 runs (9 atoms, bands at 4 k-points): 20 s (12 k-points) and 57 s (3×3×3 k-mesh) on 16 vCPUs.", "HSE06+SOC single point with band energies (9 atoms, 12 k-points, bands at 4 k-points): 4.7 min on 32 vCPUs (Intel Xeon).", "Together these used 2.8 vCPU-hours."]}}